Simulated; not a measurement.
{"property": "capture of carriers at a defect's level", "host": "wurtzite ZnO", "formula": "ZnO", "space_group": "P6_3mc", "defect": "Al on a site of Zn next to Sn on a site of Zn", "symbol": "Al_Zn–Sn_Zn", "level": "(+2/+1)", "series": ["Capture at the levels of Al_Zn–Sn_Zn in wurtzite ZnO", "Capture at the (+2/+1) level of Al_Zn in wurtzite ZnO, alone and with a neighbouring defect", "Capture at the (+2/+1) level of Sn_Zn in wurtzite ZnO, alone and with a neighbouring defect"], "method": "Every value is calculated by DFT, and not measured, in our plane-wave PAW DFT code. Each is under its method's name: the screened hybrid HSE06; DD-r²SCAN, which is r²SCAN with a share of 1/ε∞ = 0.229 of unscreened exact exchange; the middle-range hybrid HISS; or plain r²SCAN, whose gap is too narrow. The cell has 140 sites, on r²SCAN's lattice, with one mean-value k-point and smooth cutoffs centred on 510 eV (HSE06 and HISS) and 540 eV (DD-r²SCAN and r²SCAN). Each charge's start came from a search of many sites, shapes and spins in r²SCAN and HSE06, on an earlier build. HSE06 relaxed those starts. To find two states that a downhill path joins, one charge's structure is then given the other charge and relaxed. Each method relaxed both states at those spins, and followed each along the line through the minima, with closed shells kept unpolarised. Lower electronic states were searched for at both minima's structures, and not at the other points. The points take a looser SCF tolerance than the default, which moved a test's energy by under 0.2 meV. Where the carrier leaves its orbital on the defect, the difference of the two curves is extended as a straight line. Levels have Kumagai and Oba's correction (Phys. Rev. B 89, 195205), and count from that method's own band edges. The ions beyond the cell are added, as a second vibration that a point charge displaces, to the relaxation energies, Huang–Rhys factors, light, barriers and cross-sections. Cross-sections follow Alkauskas, Yan and Van de Walle (Phys. Rev. B 90, 075202), on each method's anharmonic curves. All take HSE06's electron–phonon coupling with the bands within 26 meV of the edge, uncorrected for the cell's charge, and a point charge's Sommerfeld factor at HSE06's harmonic mean mass. That analysis is by our own code. There is no spin–orbit coupling, dispersion term, vibrational entropy or narrowing of the gap by vibrations.", "lab_check": {"result": "This kind missed most of the marks that were set before it was compared with measurements. Only its levels passed. The figures are HSE06's, mostly for Si, Ge and GaN, and no gate oxide or silicon nitride was checked.", "levels": "Passed in HSE06 and DD-r²SCAN, and missed in the other two. 55 of 57 were found, and missed by 0.13 eV on average (10% of the gap), and by up to 0.67. DD-r²SCAN's missed by 0.13, HISS's by 0.18 and r²SCAN's by 0.28. Differences within a host missed by 0.14 eV, which is 90% of their mean size, though those over 0.2 eV had the right sign in 93% of pairs. The only three in oxides (Ga₂O₃ and ZnO) were all about 0.4 eV too shallow (34 to 71% of their depth). HSE06's gaps of GaN and AlN are 8% too narrow, and the other hybrids' 5 to 16% too wide. Oxides' gaps may be further off.", "relaxation_energies": "Missed. 20 were too large by 0.17 eV on average (53% of the measured mean), as an offset and not a factor, and the other hybrids' were larger still. In GaN about 0.07 eV of that comes from how the measured ones are defined. Changes within a host were good to 28%, and those over 0.1 eV had the right sign in 96% of pairs. Ten phonon energies were 37% too low, largely as they leave out the ions beyond the cell.", "light": "Missed. All 16 energies were too low, by 0.45 eV on average (17%; DD-r²SCAN's missed by 12% and HISS's by 11%) and by up to 1.3 in ZnO, though changes over 0.2 eV within a host all had the right sign. Ten widths in GaN were within 11% on average, but their order was unreliable.", "cross_sections": "Missed badly. 30 of 44 got a value. The 16 that release under three times their relaxation energy were off by a median factor of 10, and by up to 10⁵. The other 14 were off by a median factor of about 6,000, and by up to 10¹⁰ or more, nearly all too low, as were all 7 at attractive centres.", "barriers": "Missed. The cross-sections' own had a value for only 11, which missed by 0.02 eV on average, or as much as their size. Of the 16 classical barriers on the curves, 8 were under 0.1 eV, and the rest were 0.12 to 2.3 eV. So a high barrier or a small cross-section here doesn't show that the real capture is slow."}, "known_error": "A random sample, of 69 levels of 25 defects, was repeated in HSE06 in a cell about twice as large, at one k-point. In gaps over 2 eV the levels moved by 0.3% of the gap on average, the relaxation energies by 1.5% of their mean and the barriers by 5% of theirs. In narrower gaps those were 1.3%, 7% and 27%, the last mostly in a few cases. Cross-sections typically moved under twofold, but at worst by over 10⁵ (in Ge). By the later, fuller set of those repeats, about one in nine distances between the minima, and one in seven Huang–Rhys factors, moved by 10% or more. Searching 26 crossings in all coordinates changed their barriers by about 20% of their mean, and lowered 5 by over 0.1 eV. In a small cell, VASP's HSE06 repeated 172 sums of the two relaxation energies to 0.3% of their mean in the wider gaps, and to 0.5% in the narrower. In one more it ended in another electronic state, and was 55% higher. A barrier that rests on an extended curve is rough. Searching 61 defects again, with three times the random moves, found a lower state at 7 of their 183 stable charges (4%).", "definitions": "Q is the mass-weighted distance along the straight line from the higher charge's minimum (x = 0) to the lower's (x = 1). A charge's relaxation energy is its energy at the other's structure above its own minimum. Its phonon energy is from the cell's curvature along Q about that minimum, and its Huang–Rhys factor counts the phonons in its relaxation. A barrier on the curves is the least classical energy at which the two states meet, with the carrier at its band's edge. Tunnelling or a crossing off the line can make a real activation energy far lower, and a repulsive centre's field adds to it. Marcus's is (released − λ)²/4λ, for the mean relaxation energy λ, where the two are within twofold. A capture is inverted if it releases more than the final charge's relaxation energy. Light's energies are vertical ones, between the level and that band's edge. They're given where they lie in the gap and both charges keep the carrier on the defect, and don't show that it glows. A width is at half height, for a Gaussian. It takes one vibration along the line for all those in the cell, and so is narrower than they would give wherever soft and stiff ones both take part. A cross-section is for direct capture by many phonons alone, into one final structure, and is the coefficient over √(3kT/m), with the density-of-states mass. It leaves out capture through excited or hydrogen-like states, other vibrations, Auger capture and light, so a real one can be far larger. The carrier is taken to be in its band, though many oxides trap holes by themselves. A host's atom between the sites, with an empty site beside it, has sometimes just swung aside by about 1 Å, with its bonds whole. A small v is a vacancy.", "notes_with_values_in_HSE06_unless_they_name_another_method": ["Some of these results are doubtful; see the notes after them."], "band_gap_eV": {"HSE06": 2.54, "DD-r²SCAN": 3.35, "HISS": 3.46, "r²SCAN": 1.26}, "level_above_valence_band_eV": {"HSE06": 1.91, "DD-r²SCAN": 2.37, "HISS": 2.47, "r²SCAN": 0.98}, "distance_between_the_minima_u½Å": {"HSE06": 3.04, "DD-r²SCAN": 3.01, "HISS": 3.05, "r²SCAN": 3.17}, "longest_move_of_an_atom_Å": {"HSE06": 0.37, "DD-r²SCAN": 0.43, "HISS": 0.47, "r²SCAN": 0.32}, "part_of_each_relaxation_energy_from_ions_beyond_the_cell_eV": 0.21, "states": [{"charge": 2, "net_spin_μB": 1, "structure_in_HSE06": "One Sn lies on a 4-fold site of Zn, with 4 O at 2.02 to 2.11 Å. One Al lies on a 4-fold site of Zn, with 4 O at 1.77 to 1.81 Å. Those two atoms are 3.30 Å apart.", "relaxation_energy_eV": {"HSE06": 0.94, "DD-r²SCAN": 1.06, "HISS": 1.2, "r²SCAN": 0.69}, "phonon_energy_meV": {"HSE06": 24, "DD-r²SCAN": 28, "HISS": 31, "r²SCAN": 17}, "Huang_Rhys_factor": {"HSE06": 33.0, "DD-r²SCAN": 33.0, "HISS": 35.0, "r²SCAN": 31.0}}, {"charge": 1, "net_spin_μB": 0, "structure_in_HSE06": "One Sn lies on a 4-fold site of Zn, with 4 O at 2.10 to 2.43 Å. One Al lies on a 4-fold site of Zn, with 4 O at 1.75 to 1.80 Å. Those two atoms are 3.40 Å apart.", "relaxation_is_a_rough_one_from_an_extended_curve_in": "HSE06, DD-r²SCAN and r²SCAN", "relaxation_energy_eV": {"HSE06": 0.59, "DD-r²SCAN": 0.69, "HISS": 0.79, "r²SCAN": 0.51}, "phonon_energy_meV": {"HSE06": 23, "DD-r²SCAN": 25, "HISS": 28, "r²SCAN": 18}, "Huang_Rhys_factor": {"HSE06": 20.0, "DD-r²SCAN": 22.0, "HISS": 24.0, "r²SCAN": 20.0}}], "electron_capture": {"reaction": "Al_Zn–Sn_Zn(+2) + e⁻ → Al_Zn–Sn_Zn(+1)", "centre": "attractive", "energy_released_eV": {"HSE06": 0.64, "DD-r²SCAN": 0.98, "HISS": 0.99, "r²SCAN": 0.28}, "barrier_rests_on_an_extended_curve_in": "HSE06, DD-r²SCAN, HISS and r²SCAN", "barrier_on_the_curves_eV": {"HSE06": 0.0, "DD-r²SCAN": 0.04, "HISS": 0.03, "r²SCAN": 0.03}, "Marcus's_barrier_eV": {"HSE06": 0.01, "DD-r²SCAN": 0.0, "HISS": 0.0, "r²SCAN": 0.04}, "emitted_light_eV": {"HISS": 0.2}, "absorbed_light_that_frees_the_carrier_eV": {"HSE06": 1.57, "DD-r²SCAN": 2.04, "HISS": 2.19, "r²SCAN": 0.97}, "doubts_on_the_cross_section": "A value over 1.7e-13 cm² passes what s-wave scattering allows at 300 K, so it only shows that the capture is very fast.", "direct_multiphonon_cross_section_at_300_K_cm²": {"HSE06": 1.3e-11, "DD-r²SCAN": 4.5e-12, "HISS": 7e-12, "r²SCAN": 4.4e-12}, "its_range_among_the_hybrids_in_decades": 0.5, "in_HSE06": {"coupling_eV_per_u½Å": 0.22, "coupling_taken_at": "Al_Zn–Sn_Zn(+1)", "Sommerfeld_factor_at_300_K": 18.0, "coefficient_at_300_K_cm³_per_s": 0.00031, "cross_section_cm²": {"150 K": 2.9e-11, "450 K": 7.8e-12}, "its_activation_energy_near_300_K_eV": -0.03}}, "hole_capture": {"reaction": "Al_Zn–Sn_Zn(+1) + h⁺ → Al_Zn–Sn_Zn(+2)", "centre": "repulsive", "energy_released_eV": {"HSE06": 1.91, "DD-r²SCAN": 2.37, "HISS": 2.47, "r²SCAN": 0.98}, "barrier_on_the_curves_eV": {"r²SCAN": 0.02}, "Marcus's_barrier_eV": {"HSE06": 0.43, "DD-r²SCAN": 0.64, "HISS": 0.55, "r²SCAN": 0.06}, "emitted_light_eV": {"HSE06": 0.97, "DD-r²SCAN": 1.31, "HISS": 1.27, "r²SCAN": 0.29}, "its_width_at_0_K_eV": {"HSE06": 0.45, "DD-r²SCAN": 0.47, "HISS": 0.49}, "absorbed_light_that_frees_the_carrier_eV": {"HISS": 3.26}, "direct_multiphonon_cross_section_at_300_K_cm²": {"HSE06": 8.5e-22, "DD-r²SCAN": 1.1e-23, "HISS": 3.1e-23, "r²SCAN": 8.8e-20}, "its_range_among_the_hybrids_in_decades": 1.9, "in_HSE06": {"coupling_eV_per_u½Å": 0.011, "coupling_taken_at": "Al_Zn–Sn_Zn(+1)", "Sommerfeld_factor_at_300_K": 0.0015, "coefficient_at_300_K_cm³_per_s": 7.6e-15, "cross_section_cm²": {"150 K": 1.1e-23, "450 K": 1e-20}, "its_activation_energy_near_300_K_eV": 0.17}}, "agreement_between_methods": {"the_level_lies": {"in the gap's upper half": "HSE06, DD-r²SCAN, HISS and r²SCAN"}, "the_lower_barrier_on_the_curves_is": {"the electron's": "HSE06, DD-r²SCAN and HISS", "neither, within 0.05 eV or both too high": "r²SCAN"}, "the_electron's_capture_is": {"inverted": "HSE06, DD-r²SCAN and HISS", "not inverted": "r²SCAN"}, "the_hole's_capture_is": {"inverted": "HSE06, DD-r²SCAN, HISS and r²SCAN"}, "range_of_λ_among_the_hybrids_as_percent_of_its_mean": 26}, "atoms_in_HSE06": {"orbital_that_takes_the_carrier": "By Löwdin's projections at x = 0.5 and one k-point, which can make like atoms differ, it has 31% on Sn1 (mostly s), 11% on O4 (mostly p), 10% on O7 (mostly p), 6% on O6 (mostly p) and 6% on O5 (mostly p), and 8% on the half of the atoms that is furthest from the defect.", "bonds_and_near_distances_that_change_most_Å_from_+2_to_+1": ["O4–Sn1 2.112 → 2.434", "O4–Zn2 2.103 → 1.990", "Zn1–O4 2.103 → 1.992", "O7–Sn1 2.044 → 2.147", "O6–Sn1 2.021 → 2.106", "O5–Sn1 2.020 → 2.103"], "columns": "atom | place at x = 0, in Å from the defect's middle | move to x = 1, in Å | moments at x = 0 and 1, in μB | Bader charges likewise", "nearest_atoms": ["Sn1 | -0.80 -0.46 1.37 | 0.09 0.04 0.08 | 0.26 0.00 | 2.04 1.54", "Al1 | 0.80 0.46 -1.37 | 0.07 0.04 -0.05 | 0.01 0.00 | 2.55 2.55", "O1 | 2.25 -0.41 -1.88 | 0.03 -0.02 -0.09 | 0.00 0.00 | -1.48 -1.47", "O2 | 0.77 2.16 -1.88 | 0.00 0.04 -0.08 | 0.00 0.00 | -1.48 -1.47", "O3 | -0.70 -0.40 -1.82 | 0.04 0.02 -0.01 | 0.01 0.00 | -1.48 -1.48", "O4 | 0.85 0.49 0.45 | 0.29 0.17 -0.15 | 0.11 0.00 | -1.45 -1.49", "O5 | -2.48 0.42 0.69 | -0.02 -0.03 0.02 | 0.07 0.00 | -1.30 -1.32", "O6 | -0.88 -2.36 0.68 | -0.04 -0.01 0.02 | 0.07 0.00 | -1.30 -1.32", "O7 | -0.89 -0.51 3.41 | -0.08 -0.05 0.17 | 0.12 0.00 | -1.29 -1.32", "Zn1 | 2.46 -0.51 1.34 | -0.04 0.05 -0.02 | 0.01 0.00 | 1.30 1.29", "Zn2 | 0.79 2.39 1.34 | 0.02 -0.05 -0.03 | 0.02 0.00 | 1.30 1.29"]}, "curves_in_HSE06": {"columns": "x | Q in u½Å | the cell's energy in eV above its own minimum, of Al_Zn–Sn_Zn(+2) | of Al_Zn–Sn_Zn(+1). Brackets mark a point that the curve leaves out, as one charge's electrons are changing their state there or before it, and a dash one that wasn't obtained.", "points": ["-1.45 | -4.41 | 2.659 | (3.273)", "-1.20 | -3.64 | 1.469 | (2.064)", "-0.96 | -2.93 | 0.781 | (1.349)", "-0.45 | -1.38 | 0.127 | (0.608)", "0.00 | 0.00 | 0.000 | (0.345)", "0.25 | 0.76 | 0.042 | 0.227", "0.50 | 1.52 | 0.175 | 0.117", "0.75 | 2.28 | 0.404 | 0.033", "1.00 | 3.04 | 0.727 | 0.000", "1.53 | 4.65 | 1.676 | 0.183", "1.94 | 5.91 | 2.629 | 0.611", "2.41 | 7.33 | (3.781) | 1.398", "2.91 | 8.86 | – | 2.597"]}, "host_crystal": {"primitive_cell_Å": ["3.2354 0.0000 0.0000", "-1.6177 2.8020 0.0000", "0.0000 0.0000 5.2115"], "supercell_matrix": [[2, 4, -1], [1, -3, -1], [-4, -3, -1]], "nearest_image_Å": 12.4, "means_over_directions_in_r²SCAN": {"optical_permittivity": 4.36, "static_permittivity": 9.08, "mean_longitudinal_optical_phonon_meV": 70}, "masses_of_one_band_and_valley_in_HSE06": {"electron": {"density_of_states": 0.25, "harmonic_mean": 0.25}, "hole": {"density_of_states": 1.7, "harmonic_mean": 0.7}}}, "notes_on_the_results": {"notes_with_values_in_HSE06_unless_they_name_another_method": ["This Al_Zn–Sn_Zn(+2) lies 0.02 eV above the lowest that was found at that charge. The level between the two charges' lowest states is at 1.93 eV from the valence band's edge.", "Al_Zn–Sn_Zn(+2) is never the lowest charge (a negative U), by at least 0.09 eV: +3 and +1 are equal at 2.02 eV from the valence band's edge.", "In the search for starts this pair at +2 lay above its separated parts at every Fermi level, so there it isn't bound, and would last only while they can't move."]}, "run_times": ["HSE06 relaxation and search for lower electronic states in our DFT code, 3 runs (140 atoms): 19 to 24 s each on one H100.", "HSE06 in our DFT code: both charges' relaxations, the points of both curves, and the searches for lower electronic states (140 atoms): 150 s on one H100.", "HSE06 relaxation of the perfect supercell, and band edges in the primitive cell, in our DFT code (140 atoms): 13 s on one H200.", "HSE06 electron–phonon couplings with the band edges in our DFT code (140 atoms): 110 s on one H100.", "DD-r²SCAN in our DFT code: both charges' relaxations, the points of both curves, and the searches for lower electronic states (140 atoms): 232 s on one H100.", "DD-r²SCAN relaxation of the perfect supercell, and band edges in the primitive cell, in our DFT code (140 atoms): 17 s on one H200.", "HISS in our DFT code: both charges' relaxations, the points of both curves, and the searches for lower electronic states (140 atoms): 198 s on one H100.", "HISS relaxation of the perfect supercell, and band edges in the primitive cell, in our DFT code (140 atoms): 26 s on one H200.", "r²SCAN in our DFT code: both charges' relaxations, the points of both curves, and the searches for lower electronic states (140 atoms): 668 s on 32 vCPUs (AMD EPYC 9755).", "r²SCAN relaxation of the perfect supercell, and band edges in the primitive cell, in our DFT code (140 atoms): 12 s on 32 vCPUs (AMD EPYC)."]}